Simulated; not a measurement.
{"material": "CoSn₂ with Zn on 1 of 8 Co sites and Sb on 2 of 16 Sn sites", "family": "alloyed compounds of solder joints and wire bonds", "design": {"compound": "CoSn2", "pad_additive": "Zn", "pad_percent": 10, "solder_additive": "Sb", "solder_percent": 10}, "method": "r²SCAN with PAW at 550 eV and 0.25 eV of Methfessel–Paxton smearing, on a k-mesh that stands for a block about 54 Å wide (80 Å for cells of up to eight atoms). The cell and atoms are relaxed within their starting symmetry, from a measured structure or a listed one that a learned potential may have relaxed. Additives sit where the learned potential PET-MAD, by relaxing candidates, finds them lowest. The elements and rivals were relaxed beforehand in the same way. Where a crystal has no moments and its bands overlap by under 0.4 eV, its gap is given too, in r²SCAN and HSE06, without spin–orbit coupling.", "check_against_measurements": {"summary": "For plain compounds the change of volume passed its check against diffraction, where differences between two missed by 1.6 percentage points (root mean square, 106 crystals), or 2.1 for those of Fe and Co (19). So did an additive's effect on it in alloys without Fe or Co, missing by 0.8 in 10 series. The heat was compared with calorimetry on 52 crystals, and on 11 additions, whose effects it missed by 3.7 kJ for each mole of atoms, against a bar of 2.5, and the energy above rivals is unchecked.", "properties": {"change of volume": {"bar": "missed, with an error in an additive's effect of 1.01 percentage points in alloys with Fe or Co, the only ones that missed, against a bar of 1 and 1.7 for predicting no change", "least_change_taken_as_resolved": "2.2 percentage points"}, "heat of reaction": {"bar": "missed, with an error in a change of 11 kJ for each mole of atoms, against a bar of 8 and 27 for predicting no change", "least_change_taken_as_resolved": "11.1 kJ/mol of atoms"}}}, "no_result": "The electrons did not reach self-consistency.", "run_times": ["search of arrangements with the learned potential PET-MAD (24 atoms): 45 s on 16 vCPUs (AMD EPYC).", "a step, with no result: 3,735 s on 16 vCPUs (Intel Xeon)."]}